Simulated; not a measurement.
{"formula": "SrV13O18", "space_group": "P1", "property": "band gap and magnetic moments under pressure", "method": {"name": "r²SCAN+U (U = 1 eV on V), from cells of slightly less and more volume with the shape and atoms relaxed, at 0 K", "program": "dft", "known_error": "In our tests of r²SCAN on nine mostly stiff crystals without moments, the gap's dE/d ln V was on average 1.0 eV from the measured one and its dE/dP 7 meV per GPa, though a soft crystal's error per GPa can be many times that, and those tests say nothing of a magnet's slopes."}, "notes": ["The remaining notes are on the crystal's structure and ground state.", "In our tests on oxides, the gap in r²SCAN with a U missed measured ones by 0.5 eV on average, and was about as often too wide as too narrow.", "r²SCAN+U can choose the wrong magnetic order, or give one to a crystal that really has none.", "With a U, an order of the d orbitals can distort a crystal far more than it really does."], "caution": "Some of these results are doubtful; see the notes after them.", "values": {"gap_slope_with_pressure_meV_per_GPa": null, "gap_slope_with_log_volume_eV": null, "least_direct_gap_slope_with_log_volume_eV": null, "log_moment_slope_with_log_volume": null, "hydrostatic_bulk_modulus_GPa": null}, "structure": {"cell": {"a": 7.179, "b": 7.767, "c": 7.77, "alpha": 111.02, "beta": 107.81, "gamma": 107.75}, "sites": [["Sr", "1a", 0, 0, 0], ["V", "1a", 0.0894, 0.51, 0.2054], ["V", "1a", 0.1361, 0.1824, 0.6928], ["V", "1a", 0.2543, 0.5763, 0.6575], ["V", "1a", 0.3608, 0.9481, 0.5971], ["V", "1a", 0.4103, 0.6282, 0.063], ["V", "1a", 0.45, 0.3122, 0.5231], ["V", "1a", 0.516, 0.0026, 0.0129], ["V", "1a", 0.5785, 0.6717, 0.5002], ["V", "1a", 0.6165, 0.3571, 0.9593], ["V", "1a", 0.6727, 0.0463, 0.4326], ["V", "1a", 0.7902, 0.4242, 0.3832], ["V", "1a", 0.8927, 0.7987, 0.3231], ["V", "1a", 0.9397, 0.4815, 0.8231], ["O", "1a", 0.0736, 0.6715, 0.4744], ["O", "1a", 0.1192, 0.3592, 0.9521], ["O", "1a", 0.1769, 0.0427, 0.4338], ["O", "1a", 0.2338, 0.7396, 0.9133], ["O", "1a", 0.2777, 0.433, 0.3894], ["O", "1a", 0.3294, 0.0912, 0.8521], ["O", "1a", 0.4023, 0.7843, 0.344], ["O", "1a", 0.4137, 0.4508, 0.7929], ["O", "1a", 0.5191, 0.1736, 0.2869], ["O", "1a", 0.5295, 0.8353, 0.7448], ["O", "1a", 0.6177, 0.5426, 0.2331], ["O", "1a", 0.6348, 0.2094, 0.6827], ["O", "1a", 0.6959, 0.902, 0.1775], ["O", "1a", 0.7566, 0.5627, 0.638], ["O", "1a", 0.8025, 0.2572, 0.1209], ["O", "1a", 0.8467, 0.925, 0.5754], ["O", "1a", 0.9043, 0.6285, 0.0694], ["O", "1a", 0.9547, 0.3127, 0.5569]], "relaxed_in": "r²SCAN+U (U = 1 eV on V)", "starting_structure": "a calculated one from the Materials Project"}, "ground_state": {"method": "r²SCAN+U", "program": "dft", "energy_above_hull_meV_per_atom": 3, "band_gap_eV": 0.61, "magnetic_order": "antiferromagnetic"}, "notes_on_the_results": {"notes": ["The atoms move on by up to 0.22 Å once they are relaxed more tightly, even with no strain, so the numbers that follow may be far off, and don't count as results. With 2% less and more volume (steps of 0.02 in ln V), and the shape and atoms relaxed, in the same magnetic order, the pressure changes by +2.95 and −2.55 GPa, which is a bulk modulus of 137 GPa. Each 1% of volume changes a by 0.53%, b by 0.25% and c by 0.27%, and the angles too. The r²SCAN+U gap changes by −9 meV when squeezed and by +46 meV when stretched. Those make no single slope. The squeezed side alone gives a dE/d ln V of 0.47 eV and the stretched side 2.28, and neither counts as a result. The least direct gap changes by −11 meV when squeezed and by +56 meV when stretched. Those make no single slope. The squeezed side alone gives a dE/d ln V of 0.55 eV and the stretched side 2.82, and neither counts as a result. The integral of the spin density's size, which is 0.92 μB per atom, changes by −0.82% when squeezed and by +0.76% when stretched, so d ln m/d ln V is 0.40.", "Its elastic constants didn't settle whether the structure is mechanically stable, and these results are for it with its symmetry kept.", "The remaining notes are on the crystal's structure and ground state.", "The crystal's relaxation began in space group R-3 with 32 atoms in the primitive cell, and didn't keep that symmetry."]}, "run_times": {"this_property": ["r²SCAN+U relaxation in a fixed cell, 11 runs (64 atoms, 75 k-points, spin-polarised): from 3.4 h (12 steps) to 6.6 h (21 steps) on 16 vCPUs (AMD EPYC), summing to 50 h.", "r²SCAN+U single point with band energies, 3 runs (64 atoms, 75 k-points, bands at 38 k-points, spin-polarised): 18 to 34 min each on 16 vCPUs (AMD EPYC), summing to 69 min.", "Together these used 818 vCPU-hours."]}}